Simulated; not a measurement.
{"formula": "PdGaSn", "space_group": "Pnma", "property": "Mössbauer parameters", "of": {"nucleus": "119Sn"}, "method": {"name": "r²SCAN", "program": "dft", "known_error": "In our tests its isomer shifts missed 27 measured ones by 0.12 mm/s on average, and its splittings were typically a quarter off, and too large for tin(II)."}, "notes": ["The parameters are for atoms at rest. Velocities are for the γ ray of 23.87 keV. The splitting has the sign of eQVzz, for the excited level's tabulated quadrupole moment Q of −132 mb (Stone, IAEA, INDC(NDS)-0833, 2021).", "The isomer shift is against CaSnO₃ or SnO₂, from the density at the nucleus by a straight line that is fitted to the measured shifts of 27 sites. How well it ranks similar crystals hasn't been tested.", "Spin–orbit coupling is left out, which can move the gradients at and beside Sn. In our tests it moved some heavy elements' by next to nothing, and Bi's in Bi₂Se₃ by over half.", "The remaining notes are on the crystal's structure and ground state.", "r²SCAN puts grey tin, the reference for Sn, about 0.1 eV per atom too far below white tin, the metal (against the real difference in Mehl et al., arXiv:2010.07168). So a metal's formation energy can be about 0.1 eV too high for each Sn atom, as our fit to measured intermetallics also finds, with a wide scatter. That changes its energy above the hull only where elemental Sn is a competing phase."], "caution": "The crystal's structure or ground state is in some doubt; see the notes after the results.", "values": {"sites": {"Sn": {"isomer_shift_mm_per_s": 2.03, "quadrupole_splitting_mm_per_s": 0.69, "Vzz_1e21_V_per_m2": -8.28, "asymmetry": 0.24, "Vzz_axis": "towards a neighbouring Pd"}}}, "structure": {"cell": {"a": 7.938, "b": 4.164, "c": 7.197}, "sites": [["Pd", "4c", 0.0934, 0.25, 0.0861], ["Ga", "4c", 0.0115, 0.25, 0.739], ["Sn", "4c", 0.221, 0.25, 0.4372]], "relaxed_in": "r²SCAN", "starting_structure": "a calculated one from the Open Quantum Materials Database"}, "ground_state": {"method": "r²SCAN", "program": "dft", "energy_above_hull_meV_per_atom": 108, "magnetic_order": "none"}, "notes_on_the_results": {"notes": ["By Löwdin's projections, Sn's valence shell holds 1.35 s and 2.52 p electrons, of which the p orbital along the axis of Vzz holds 0.89 electrons, and the two across it 0.81 each on average. These counts move charge from anions to cations, so they compare only between sites with like neighbours, and to about 0.03 electron. In our tests an imbalance of under 0.2 electron followed the gradient poorly. In a few test crystals an s electron was worth about +3.6 mm/s of shift, and a p electron −0.4.", "The remaining notes are on the crystal's structure and ground state.", "Another structure of this formula, one from OQMD in space group F-43m, lies 60 meV per atom below the crystal."]}, "run_times": {"this_property": ["r²SCAN single point with electric field gradients, 2 runs (12 atoms): 9 s (792 k-points) and 15 s (400 k-points) on 16 vCPUs.", "r²SCAN single point (12 atoms, 360 k-points): 89 s on 4 vCPUs (Intel Xeon).", "Together these used 12 vCPU-minutes."]}}